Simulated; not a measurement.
{"formula": "Sr4Sn2Se9", "space_group": "Pbam", "property": "spin–orbit splittings at the band edges", "method": {"name": "r²SCAN with spin–orbit coupling", "program": "dft", "known_error": "In our tests on 11 semiconductors with no atom heavier than tellurium, r²SCAN's split-off energies were typically 5% under the measured ones (in Carrier and Wei, arXiv:cond-mat/0403409), while its gaps are usually too narrow, and its spin splittings have had only one test against measurement (Sakano et al., arXiv:1205.3005)."}, "notes": ["The bands, and so the gap, were made self-consistent with spin–orbit coupling, with no atom moved.", "The crystal has an inversion, which with time reversal keeps every level twofold, so no band's spins are split.", "Coordinates of k are in the reciprocal axes of the conventional cell."], "caution": "The crystal's structure or ground state is in some doubt; see the notes after the results.", "values": {"r²SCAN_gap_without_the_coupling_eV": 1.1, "r²SCAN_gap_with_the_coupling_eV": 1.07, "valence_top_at": "zone-boundary point k = (0.5, 0.5, 0)", "conduction_bottom_at": "near k = (0, 0.33, 0)", "valence_spin_splitting_meV": 0, "valence_spin_splitting_coefficient_α_eV_Å": 0, "conduction_spin_splitting_meV": 0, "conduction_spin_splitting_coefficient_α_eV_Å": 0}, "structure": {"cell": {"a": 12.022, "b": 16.105, "c": 8.594}, "sites": [["Sr", "8i", 0.1133, 0.3273, 0.2477], ["Sr", "8i", 0.2451, 0.5729, 0.2514], ["Sn", "4g", 0.0873, 0.8234, 0], ["Sn", "4h", 0.049, 0.8941, 0.5], ["Se", "4e", 0, 0, 0.273], ["Se", "4g", 0.0399, 0.5692, 0], ["Se", "4g", 0.125, 0.1799, 0], ["Se", "4g", 0.2403, 0.9313, 0], ["Se", "4h", 0.0364, 0.5705, 0.5], ["Se", "4h", 0.1344, 0.1863, 0.5], ["Se", "4h", 0.2447, 0.4269, 0.5], ["Se", "8i", 0.1285, 0.7522, 0.2583]], "relaxed_in": "r²SCAN+rVV10", "starting_structure": "a measured one from the Crystallography Open Database"}, "ground_state": {"method": "r²SCAN+rVV10", "program": "dft", "energy_above_hull_meV_per_atom": 4, "magnetic_order": "none"}, "notes_on_the_results": {"notes": ["Without the coupling, neither edge is a threefold level that lies clear of the other bands, so no split-off energy is given.", "The remaining notes are on the crystal's structure and ground state.", "At its size, the gap in r²SCAN+rVV10 is typically 20 to 40% too narrow, by our tests, and can be under half the real one."]}, "run_times": {"this_property": ["r²SCAN single point (60 atoms, 8 k-points): 63 s on 4 vCPUs (Intel Xeon 6975P-C).", "r²SCAN single point (60 atoms, 45 k-points): 39 s on 16 vCPUs (AMD EPYC).", "r²SCAN single point with band energies, 2 runs (60 atoms, 8 k-points): 26 s (bands at 7 k-points) and 79 s (bands at 34 k-points) on 16 vCPUs (AMD EPYC).", "r²SCAN single point with band energies (60 atoms, 8 k-points, bands at 10 k-points): 4 s on one H100 GPU.", "r²SCAN+SOC single point with band energies (60 atoms, 8 k-points, with a search for the band edges over many further k-points): 5.0 min on 16 vCPUs (Intel Xeon).", "Together these used 2.0 vCPU-hours and 4 s of an H100."]}}